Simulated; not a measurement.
{"formula": "KZnF3", "space_group": "Pm-3m", "property": "relaxed structure and ground state", "method": {"name": "vdW-DF-cx", "program": "VASP 6.6.1", "in_general": "The crystal is relaxed with density functional theory in VASP, a plane-wave PAW code, using vdW-DF-cx, a nonlocal van der Waals functional, with spin. DFT starts from a learned potential's guess (PET-MAD or PET-OMat) where that lies near the starting structure, and from the starting structure too where the guess goes far. A few collinear magnetic orders are tried wherever a moment survives, and the relaxation keeps the starting symmetry unless such an order lowers it. All this is at 0 K, for perfectly ordered crystals, without zero-point energy, spin–orbit coupling or a Hubbard U. VASP gives the energies, forces and stresses, and our own optimiser moves the atoms and the cell, with the stress corrected for the finite cutoff."}, "structure": {"cell": {"a": 4.072}, "sites": [["K", "1a", 0, 0, 0], ["Zn", "1b", 0.5, 0.5, 0.5], ["F", "3c", 0, 0.5, 0.5]], "relaxed_in": "vdW-DF-cx", "starting_structure": "a measured one from the Crystallography Open Database", "before_relaxation": {"space_group": "Pm-3m", "cell": {"a": 4.05}, "sites": [["K", "1a", 0, 0, 0], ["Zn", "1b", 0.5, 0.5, 0.5], ["F", "3c", 0, 0.5, 0.5]]}}, "values": {"volume_Å3_per_atom": 13.5, "density_g_per_cm3": 3.97, "formation_energy_eV_per_atom": -2.625, "band_gap_eV": 3.84, "least_direct_gap_eV": 5.56, "magnetic_order": "none"}, "measured": ["Measured at an unlisted temperature: a = 4.050 Å (Wyckoff, The Structure of Crystals, second edition, 1931; COD 5910077). Cells that old were often given in kX units, and so may be 0.2% too short. The relaxed volume is 1.6% larger."], "notes_on_the_results": {"notes": ["Relaxed KZnF₃: space group Pm-3m, 5 atoms in the primitive cell, 13.50 Å³ per atom, 3.97 g/cm³", "Neighbours: K has 12 F at 2.88 Å [KF₁₂ cuboctahedron]. Zn has 6 F at 2.04 Å [ZnF₆ octahedron]. F has 2 Zn at 2.04 Å (180° apart) and 4 K at 2.88 Å. The shortest K–Zn distance is 3.53 Å.", "Formation energy: −2.625 eV per atom, from bcc K (space group Im-3m), hcp Zn (space group P6_3/mmc) and F₂ molecules.", "Magnetism: no moments survive from a start with parallel spins.", "Band gap (vdW-DF-cx): 3.84 eV, indirect, from R to Γ. The least direct gap is 5.56 eV, at Γ."]}, "run_times": {"this_calculation": ["VASP, vdW-DF-cx single point, 2 runs (5 atoms): 14 s (5×5×5 k-mesh, spin-polarised, light settings) and 27 s (500 k-points) on 16 vCPUs (AMD EPYC).", "The learned potential PET-OMat, finite-difference Hessian to precondition DFT's relaxation (5 atoms): 9 s on 4 vCPUs (AMD EPYC).", "VASP, vdW-DF-cx relaxation (5 atoms, 5×5×5 k-mesh, 3 steps): 32 s on 16 vCPUs (AMD EPYC).", "VASP, vdW-DF-cx single point with band energies (5 atoms, 128 k-points, bands at 53 k-points): 21 s on 16 vCPUs (Intel Xeon).", "Together these used 26 vCPU-minutes."]}}